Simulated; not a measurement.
{"formula": "Y2BiS", "space_group": "R-3m", "property": "electric field gradients and quadrupole couplings", "method": {"name": "r²SCAN+rVV10", "program": "dft", "known_error": "In our tests on 74 crystals, 83 quadrupole couplings of various elements lay typically 10% from the measured ones, and within 25% four times in five, though small ones can be far off."}, "notes": ["The gradients are for atoms at rest. Vzz is the tensor's principal value of largest size. A coupling is the size of eQVzz/h, for the isotope's tabulated quadrupole moment Q (Stone, IAEA, INDC(NDS)-0833, 2021, and for Bi arXiv:2503.19488). The gradients are calculated with harder PAW data than usual, which can change the gradients at elements other than Bi by about a tenth.", "Spin–orbit coupling is left out, which can move the gradients at and beside Bi. In our tests it moved some heavy elements' by next to nothing, and Bi's in Bi₂Se₃ by over half."], "caution": "Some of these results are doubtful; see the notes after them.", "structure": {"cell": {"a": 4.153, "c": 20.651}, "sites": [["Y", "6c", 0, 0, 0.2397], ["Bi", "3a", 0, 0, 0], ["S", "3b", 0, 0, 0.5]], "relaxed_in": "r²SCAN+rVV10", "starting_structure": "a calculated one from the Alexandria database"}, "values": {"sites": {"Y": {"Vzz_1e21_V_per_m2": 0.51, "asymmetry": 0.0}, "Bi": {"Vzz_1e21_V_per_m2": 4.66, "asymmetry": 0.0, "Vzz_axis": "along c", "isotope": "209Bi", "quadrupole_coupling_size_MHz": 47.5, "highest_NQR_line_MHz": 7.92}, "S": {"Vzz_1e21_V_per_m2": -2.01, "asymmetry": 0.0, "isotope": "33S", "quadrupole_coupling_size_MHz": 3.38, "highest_NQR_line_MHz": 1.69}}}, "ground_state": {"method": "r²SCAN+rVV10", "program": "dft", "energy_above_hull_meV_per_atom": 80, "magnetic_order": "none"}, "notes_on_the_results": {"notes": ["By Löwdin's projections, Bi's p orbital along the axis of Vzz holds 1.32 electrons, and the two across it 1.30 each on average. These counts move charge from anions to cations, so they compare only between sites with like neighbours, and to about 0.03 electron. In our tests an imbalance of under 0.2 electron followed the gradient poorly.", "At Y and S, a coarser mesh of k-points may change the gradient by up to a quarter, or by 0.04 × 10²¹ V/m² where it is small."]}, "run_times": {"this_property": ["r²SCAN+rVV10 single point with electric field gradients, 2 runs (4 atoms, 800 eV cutoff): 18 s (4,000 k-points) and 47 s (10,976 k-points) on 16 vCPUs (Intel Xeon).", "r²SCAN+rVV10 single point (4 atoms, 2,048 k-points): 18 s on 4 vCPUs (AMD EPYC).", "Together these used 19 vCPU-minutes."]}}